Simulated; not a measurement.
{"formula": "Cs2RbHgH5", "space_group": "I4/mcm", "property": "spin–orbit splittings at the band edges", "method": {"name": "r²SCAN with spin–orbit coupling", "program": "dft", "known_error": "In our tests on 11 semiconductors with no atom heavier than tellurium, r²SCAN's split-off energies were typically 5% under the measured ones (in Carrier and Wei, arXiv:cond-mat/0403409), while its gaps are usually too narrow, and its spin splittings have had only one test against measurement (Sakano et al., arXiv:1205.3005)."}, "notes": ["The bands, and so the gap, were made self-consistent with spin–orbit coupling, with no atom moved.", "The crystal has an inversion, which with time reversal keeps every level twofold, so no band's spins are split.", "The remaining notes are on the crystal's structure and ground state.", "The gap in r²SCAN is typically 20 to 30% too narrow, by our tests."], "values": {"r²SCAN_gap_without_the_coupling_eV": 3.05, "r²SCAN_gap_with_the_coupling_eV": 3.06, "valence_top_at": "Γ", "conduction_bottom_at": "Γ", "valence_spin_splitting_meV": 0, "valence_spin_splitting_coefficient_α_eV_Å": 0, "conduction_spin_splitting_meV": 0, "conduction_spin_splitting_coefficient_α_eV_Å": 0}, "structure": {"cell": {"a": 8.306, "c": 12.519}, "sites": [["Cs", "8h", 0.1803, 0.6803, 0], ["Rb", "4a", 0, 0, 0.25], ["Hg", "4b", 0, 0.5, 0.25], ["H", "4c", 0, 0, 0], ["H", "16l", 0.1237, 0.6237, 0.3349]], "relaxed_in": "r²SCAN", "starting_structure": "a calculated one from the Alexandria database"}, "ground_state": {"method": "r²SCAN", "program": "dft", "energy_above_hull_meV_per_atom": 15, "magnetic_order": "none"}, "notes_on_the_results": {"notes": ["Without the coupling, neither edge is a threefold level that lies clear of the other bands, so no split-off energy is given."]}, "run_times": {"this_property": ["r²SCAN+SOC single point with band energies (18 atoms, 3×3×3 k-mesh, with a search for the band edges over many further k-points): 13 s on 16 vCPUs (Intel Xeon)."]}}